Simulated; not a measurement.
{"formula": "CsHf2Br9", "space_group": "P2/c", "property": "orbital make-up of the electronic states", "method": {"name": "r²SCAN+rVV10, with Löwdin's projections of the states", "program": "our DFT code", "known_error": "In our tests on 61 crystals, our DFT code and VASP agreed within 0.05 eV on a centre and 1 point on a share nine times in ten, but another choice of orbitals often changes a share by 10 to 60% of itself, and typically moves a centre by 0.1 eV, or by 0.3 for an early metal's d and 0.7 for a metal's p."}, "notes": ["Our DFT code projects the states on free atoms' orbitals, made orthogonal by Löwdin's method, and our own script averages over energy, so counts and shares are approximate.", "A shell's centre is the mean energy of the middle 80% of its filled states, over all its element's atoms, and its marks are the means around their 10% and 90% points. Its count includes its share of the bonds, so a formally empty shell has one too.", "Energies are from the valence-band top, and states are counted down to −17 eV. A shell may have gaps between its marks, so its centre is a mean and needn't be a level. Weight in a distant band can pull a mark far out, and the centre too.", "The shares of the highest filled and the lowest empty state are means over any states that are degenerate with them. Those within 0.3 eV can differ, since a flatter band nearby can outweigh that state.", "The rest of the states lies in shells that aren't named, such as most elements' outer s, or in no orbital, as between the atoms. Most metals' empty p shells aren't projected on, so their neighbours' counts and shares take in part of that weight.", "The empty d shell of Cs isn't projected on, so the other atoms' shares take in part of that weight.", "These states are calculated without spin–orbit coupling, which would split Br 4p, Cs 5p and Hf 5d.", "The remaining notes are on the crystal's structure and ground state.", "The gap of a halide in r²SCAN+rVV10 is typically 25 to 35% too narrow, by our tests."], "structure": {"cell": {"a": 9.946, "b": 6.662, "c": 12.976, "beta": 112.69}, "sites": [["Cs", "2e", 0, 0.0915, 0.25], ["Hf", "4g", 0.3244, 0.2477, 0.6314], ["Br", "2f", 0.5, 0.4505, 0.25], ["Br", "4g", 0.1058, 0.4015, 0.6535], ["Br", "4g", 0.2039, 0.0823, 0.0536], ["Br", "4g", 0.2961, 0.4075, 0.4506], ["Br", "4g", 0.4112, 0.0909, 0.8439]], "relaxed_in": "r²SCAN+rVV10", "starting_structure": "a calculated one from the Materials Project"}, "values": {"filled_shells": {"Cs 5p": {"electrons_per_atom": 6.0, "centre_eV": -6.59, "lower_mark_eV": -6.6, "upper_mark_eV": -6.5}, "Hf 5d": {"electrons_per_atom": 2.5, "centre_eV": null, "lower_mark_eV": null, "upper_mark_eV": -1.2}, "Br 4p": {"electrons_per_atom": 5.3, "centre_eV": -1.5, "lower_mark_eV": -3.0, "upper_mark_eV": -0.3}}, "shares_within_0.3_eV_of_the_valence_band_top_percent": {"Br 4p": 98, "Hf 5d": 1, "the rest": 1}, "shares_within_0.3_eV_of_the_conduction_band_bottom_percent": {"Hf 5d": 70, "Br 4p": 24, "the rest": 5}, "shares_of_the_highest_filled_state_percent": {"Br 4p": 100}, "shares_of_the_lowest_empty_state_percent": {"Hf 5d": 72, "Br 4p": 22, "the rest": 6}}, "ground_state": {"method": "r²SCAN+rVV10", "program": "our DFT code", "energy_above_hull_meV_per_atom": 0, "magnetic_order": "none"}, "notes_on_the_results": {"notes": ["Part of Hf 5d lies far down, among the s bands, which pull its lower mark down to −11.6 eV, and can pull its centre too, which comes out at −2.98 eV, so neither is given as a value.", "The highest energy at which Cs 5p holds most of the states is −6.54 eV, and the next band begins 2.65 eV above that."]}, "run_times": {"this_property": ["Our DFT code, r²SCAN+rVV10 single point with density of states (24 atoms, 36 k-points, 270-point k-mesh for the density of states): 1.9 min on 16 vCPUs (AMD EPYC)."]}}